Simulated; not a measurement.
{"formula": "ZnGa2Se2S2", "space_group": "C2", "property": "refractive index and optical absorption", "method": {"name": "r²SCAN by independent particles, moved to HSE06's gap, without excitons, local fields, phonons or spin–orbit coupling", "program": "dft", "known_error": "In our tests on 54 crystals with direct gaps over 1.2 eV, it missed the refractive index measured below the gap by 3% on average, while Abbe numbers were about a quarter too high, and absorption near the edge was often only half the measured."}, "notes": ["The onsets share the error of HSE06's gap. In our tests on 150 semiconductors to which it gave 1 to 4 eV, HSE06 missed the measured gap by 0.3 eV on average, and was up to about 1 eV too narrow in ionic ones.", "The remaining notes are on the crystal's structure and ground state.", "The gap in r²SCAN is typically 20 to 30% too narrow, by our tests."], "caution": "Some of these results are doubtful; see the notes after them.", "structure": {"cell": {"a": 7.623, "b": 10.638, "c": 5.431, "beta": 134.11}, "sites": [["Zn", "2a", 0, 0, 0], ["Ga", "2a", 0, 0.4975, 0], ["Ga", "2b", 0, 0.7401, 0.5], ["Se", "4c", 0.2324, 0.3619, 0.4951], ["S", "4c", 0.2434, 0.6241, -0.0026]], "relaxed_in": "r²SCAN", "starting_structure": "a calculated one from the Open Quantum Materials Database"}, "values": {"refractive_index_at_long_wavelengths": 2.46, "electronic_permittivity": 6.03, "refractive_index_at_589_nm": 2.6, "refractive_index_at_589_nm_by_polarisation": {"along b": 2.59, "perpendicular to the bc plane": 2.6, "along c": 2.61}, "birefringence_at_long_wavelengths": 0.012, "birefringence_at_589_nm": 0.014, "abbe_number": 13, "onset_of_direct_absorption_at_1_per_μm_eV": 2.99, "onset_above_band_gap_eV": 0.14, "onset_of_direct_absorption_at_10_per_μm_eV": 3.8, "direct_absorption_at_589_nm_per_μm": 0, "efficiency_of_an_ideal_solar_cell_0.5_μm_thick_by_direct_absorption_percent": 5.0}, "ground_state": {"method": "r²SCAN", "program": "dft", "energy_above_hull_meV_per_atom": 6, "magnetic_order": "none"}, "notes_on_the_results": {"notes": ["Every transition is moved up by 0.52 eV, which makes the least direct gap 2.85 eV, as in HSE06. That is also its band gap.", "The transition across r²SCAN's least direct gap, at Γ, is allowed: its Kane energy 2|p|²/m is 2.85 eV, as a mean over polarisations.", "Some polarisation reaches 1 per μm at 2.88 eV, and at 3.03 eV all of them do, a spread of 0.15 eV. The first polarisation lies along a and the last nearly perpendicular to the ab plane, 89° apart.", "Up to 10 eV, the mean ε₂, smoothed, has peaks of 6.1 at 4.4 eV and 11 at 6.5 eV.", "Sunlight (AM1.5G) offers 2.7 mA/cm² above the band gap of 2.85 eV, of which a film 500 nm thick on a mirror, with no reflection at its front, absorbs 2.1. With only the radiative loss of a perfect absorber with that gap, a film's efficiency would be 5.0%.", "Spin–orbit coupling, which is left out, narrows the band gap by 0.05 eV, and may move the onsets by as much."]}, "run_times": {"this_property": ["HSE06 single point with band energies (7 atoms, 75 k-points, bands at 4 k-points): 27 s on 16 vCPUs (AMD EPYC).", "r²SCAN single point with independent-particle optics, 2 runs (7 atoms, 5×5×5 k-mesh): 22 s (1 k-point for the optics, 13 empty bands) and 9.9 min (31 empty bands) on 4 vCPUs (AMD EPYC).", "Together these used 48 vCPU-minutes."]}}